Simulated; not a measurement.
{"series": "Layers of vtms* (vtms is vinyltrimethylsilane, SiC5H12), on the faces of conductors", "what_changes": "the face", "about": "These values are gathered from the members' own records, and the series may have further members that aren't given here. A pair of members is compared in the methods that have both. The methods disagree on it if two put it in opposite orders, each by more than any stated margin, and it's otherwise too close to tell if one is within that margin. Signs are counted likewise. A percentage is null where the mean size is within the margin. Agreement between methods doesn't show that they're right.", "quantities": [{"quantity": "the rise in the mean energy of a copy from a lone one to 1.5 a nm², with the layer's energy taken as linear between the calculated counts, in eV", "methods_and_checks": ["Plane-wave PAW DFT. rev-vdW-DF2 made the structures and vibrations, from starts that learned potentials proposed, and r²SCAN+rVV10, optB88-vdW and RPBE are single points on those structures. optB88-vdW is close kin to rev-vdW-DF2, so their agreement shows little. RPBE has no dispersion, so it binds large fragments too weakly, to the slab and to each other. A star marks what is adsorbed. Energies are electronic, with no zero-point energy unless they say so. PET-MAD ran with D3 dispersion. Each layer is the lowest that was found with every copy whole and touching the slab, and with no atom of the slab over about 1.8 Å from its site. It has to repeat with the cell, so an order that doesn't fit is missed. Copies may not come within bonding distance, of about 1.25 single bonds, except by metal, Si or B atoms, or as bare P. Nothing here tests a layer against breaking up, or against a compound of the film. Against the 7 densest layers seen in vacuum on Ru and Rh, the mean absolute error was 0.10 of a layer (17% of the mean size) in rev-vdW-DF2, 0.14 (23%) in r²SCAN+rVV10, 0.10 (17%) in optB88-vdW and 0.08 (14%) in RPBE. Ours end where one more molecule binds by under 30 kT, partly at assumed temperatures, and Cl's and Br's were 56% and 31% too dense in rev-vdW-DF2, though slow sticking may limit the measured ones. Against 2 measured falls of binding with coverage on Ru, the mean absolute error was 0.18 eV (41% of the mean size) in rev-vdW-DF2, 0.15 (34%) in r²SCAN+rVV10, 0.18 (40%) in optB88-vdW and 0.07 (16%) in RPBE. So rev-vdW-DF2 met our pass mark (20% in the layers, and 0.2 eV and 50% in the falls). No measured case was of a large ligand, or on Mo or a compound."], "members": [{"member": "Cu(111)", "rev-vdW-DF2": -0.01, "r²SCAN+rVV10": 0.01, "optB88-vdW": -0.04, "RPBE": 0.05}, {"member": "η₂-CuAl(001)", "note": "Its own record lists doubts.", "rev-vdW-DF2": 0.02, "r²SCAN+rVV10": 0.03, "optB88-vdW": -0.02, "RPBE": 0.15}, {"member": "θ-CuAl₂(001)", "note": "Its own record lists doubts.", "rev-vdW-DF2": -0.07, "r²SCAN+rVV10": -0.07, "optB88-vdW": -0.1, "RPBE": 0.07}, {"member": "θ-CuAl₂(101)", "note": "Its own record lists doubts.", "rev-vdW-DF2": 0.0, "r²SCAN+rVV10": -0.02, "optB88-vdW": -0.02, "RPBE": 0.14}], "agreement": {"margin": 0.03, "all methods but RPBE": {"on_each_member's_sign": {"agree": 1, "disagree": 0, "too_close_to_tell": 3}, "on_each_pair's_order": {"agree": 3, "disagree": 0, "too_close_to_tell": 3}}, "all methods": {"on_each_member's_sign": {"agree": 0, "disagree": 2, "too_close_to_tell": 2}, "on_each_pair's_order": {"agree": 2, "disagree": 0, "too_close_to_tell": 4}}, "r²SCAN+rVV10 against rev-vdW-DF2": {"on_each_member's_sign": {"agree": 1, "disagree": 0, "too_close_to_tell": 3}, "on_each_pair's_order": {"agree": 3, "disagree": 0, "too_close_to_tell": 3}, "mean_difference": 0.0025, "mean_absolute_difference_as_percent_of_the_mean_size": null, "mean_absolute_difference_in_changes_between_members_as_percent_of_their_mean_size": 46.4}, "optB88-vdW against rev-vdW-DF2": {"on_each_member's_sign": {"agree": 1, "disagree": 0, "too_close_to_tell": 3}, "on_each_pair's_order": {"agree": 3, "disagree": 0, "too_close_to_tell": 3}, "mean_difference": -0.03, "mean_absolute_difference_as_percent_of_the_mean_size": null, "mean_absolute_difference_in_changes_between_members_as_percent_of_their_mean_size": 21.4}, "RPBE against rev-vdW-DF2": {"on_each_member's_sign": {"agree": 0, "disagree": 1, "too_close_to_tell": 3}, "on_each_pair's_order": {"agree": 2, "disagree": 0, "too_close_to_tell": 4}, "mean_difference": 0.118, "mean_absolute_difference_as_percent_of_the_mean_size": null, "mean_absolute_difference_in_changes_between_members_as_percent_of_their_mean_size": 89.3}}}]}